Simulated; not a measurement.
{"title": "A matched pair for the selective deposition of Mo: MoO₂Cl₂, with no inhibitor, on nitrided Si and on HfO₂", "precursor": "MoO₂Cl₂ [dichlorodioxomolybdenum]", "co-reactant": "H₂ [hydrogen]", "series": ["Selective deposition: MoO₂Cl₂ [dichlorodioxomolybdenum], with no inhibitor, on two surfaces. The first is each member in turn, and the second is amorphous HfO₂ with 6.7 OH per nm²"], "method": "Plane-wave PAW DFT, on periodic slabs. Learned potentials quenched any glass and proposed the poses and paths, and r²SCAN+rVV10 refined the lowest, so it gives the structures, bond lengths and charges. The other functionals' energies are single points on those structures, with hybrids only where the slab has a gap. A lower pose or path may exist, and only a few sorts of first reaction were searched.", "known_errors": "Such calculations failed our test of whether they predict a measured selectivity. A kinetic rule, which we fixed beforehand, turned their energies into a call of growth on one surface, on the other, or with no selectivity. It was right for 22 of 50 published cases (44%), where always saying “no selectivity” is right for 25. Of the 25 selective cases it got 6 and had 3 backwards, and it called 9 of the other 25 selective. Where all the functionals agreed it was right for 19 of 38. On 24 further cases it got 11, as does that same guess. This tests the slabs, the energies and that rule together, and says nothing of any one energy's accuracy. The simpler comparisons of rates that are given here weren't tested themselves, and neither they nor the methods' agreement should be read as a forecast of whether or where a film grows. Each surface is one small, ideal patch, which is taken to stay as it is. A rate is that of the most reactive site that was found, however scarce, so a face with few such sites can seem as reactive as one with many. Steps, grain boundaries, dirt, later reactions, the precursor's decomposition in the gas and the growth of nuclei are left out, so a ratio of first steps' rates isn't a film's selectivity. This method's transition states missed our check against measurements: r²SCAN+rVV10 put 18 of 19, mostly of small molecules on silicon and metals, lower against the gas than experiments do, and was off by 0.38 eV on average (76% of their mean size, or 3.7 decades in a rate at 250 °C), and rev-vdW-DF2 by 0.30 eV (59%). A second check judged r²SCAN+rVV10's mean errors by pass marks that we fixed beforehand. Its measurements are mostly of small molecules, and its desorptions mostly of weakly bound ones, near 200 K. The 55 free-energy barriers to desorption from metals were 22% off, mostly too high, which passes, but is no better than guessing one value for all (rev-vdW-DF2 was 30% off, mostly too low, and misses). Without Au and Ag r²SCAN+rVV10's error is 32%, which would miss. The 31 on bare oxides and graphite were 18% off, which passes (rev-vdW-DF2 was 29% off, and misses). The 20 prefactors of desorption were 1.5 decades off, mostly too high, which only just passes, but is no better than guessing one value for all. The 16 free-energy barriers to a first reaction on metals were 26% off, mostly too low, which misses (rev-vdW-DF2 was 26% off, mostly too low, and misses). The 14 free-energy barriers to a layer's decomposition on metals were 51% off, mostly too high, which misses, and is no better than guessing one value for all (rev-vdW-DF2 was 50% off, and misses). The worst was four times too high, in a perfect layer that left its fragments no free site, and 3 more layers gave no value. The 10 chances that a precursor reacts at a collision were 4.2 decades off, too high in 8, which misses, and is no better than guessing one value for all (rev-vdW-DF2 was 4.0 decades off, too high in 8, and misses). About half of those references are our estimates from the dose that saturates a face, whereas the calculation is for its best site. The 12 chances that H₂ or CH₄ reacts at a collision with a metal were 1.6 decades off, too high in 12, which passes (rev-vdW-DF2 was 1.0 decades off, too high in 10, and passes). The 43 full layers' densities were 27% off, which misses. On metals the outcome was right for 42 of 43 molecules that react on heating, and 18 of 27 that leave whole, which misses. Another 5 of its slowest cases hadn't ended. No rate was checked for a precursor of Mo, Ru or Hf, on a native oxide, or for any precursor on a layer.", "definitions": "Energies are electronic ones, in eV, with no zero-point term. A binding energy, a top and a reaction energy count from the surface and the molecule apart, and are negative where they lie lower. A reaction's top is its highest saddle, or what stands in for one, and its products may lie higher still. Its barrier is that top above the whole molecule's bound state, as it's given. No barrier was searched between that state and the gas or a path's start, so the desorption barrier is taken as the binding's size. A reaction's values are those of the site where its path was followed, and its product may lie lower at another. A table of the fastest reaction's rates takes each method's own fastest at each temperature. A star marks what is bound to the surface, and ·H a molecule or ligand that has taken up a hydrogen.", "rates": {"about": "Rates are by transition-state theory, from each named method's energies on r²SCAN+rVV10's structures, with a value for each temperature. The spread is the range of the methods' logarithms. rev-vdW-DF2 and optB88-vdW are close kin, so their agreement shows little. Gases are ideal, with their translation, rigid rotation, symmetry number and spin. Calculated vibrations are r²SCAN+rVV10's harmonic ones, of the whole molecule and of the surface's light atoms that it engages. A small imaginary one counts as real, and any under 50 cm⁻¹ is raised to that. Estimated vibrations come from a rule of ours, which turns a gas's rigid motions into soft vibrations and is fitted to calculated ones, so their prefactors are only typical ones. On 919 calculated states, most of them outside that fit, it misses the free energy's thermal part by 12% on average (about 13-fold in a rate at 280 °C), and by far more with bulky ligands, so it's shifted to match a like calculated state where there is one. Where H₂ meets a precursor's fragment, the estimate for a top or an added product is instead the median of the like calculated ones, which misses those by 7% on average. Every site is taken to cover 0.2 nm², to match the calculated one, to ignore its neighbours and to trap each molecule that strikes it while it's empty. Desorption follows from that by detailed balance. “At once” marks a constant over kT/h, about 10¹³ s⁻¹, where this theory fails and no spread is given. A reaction's rate is how fast an unreacted site is converted for good, if that were its only reaction. A product can fall back until its by-product leaves, or until a further step uses it up, which is assumed to take a second. Only the time that a site spends unreacted is counted, unless a reaction's note says otherwise, so a rate can exceed that step's. The rate includes the wait for a molecule, so it can't exceed the collisions, and methods that all reach that limit may still differ on the barrier. Tunnelling, other conformers and a weakly bound molecule's free gliding are left out, so the spread isn't the whole error. These are single steps on an ideal face, and not rates of growth.", "celsius": [250, 400, 550], "pressures_Pa": {"precursor": 10, "co-reactant": 100}}, "surfaces": {"nitrided Si": {"is": "Si(100)-(2×1), with one NH₂ and one H on each dimer, and every NH₂ on the same side of the row", "slab's_band_edges_from_the_vacuum_eV": {"r²SCAN+rVV10": {"highest_filled": -4.52, "lowest_empty": -3.01}, "HSE06-D3(BJ)": {"highest_filled": -4.82, "lowest_empty": -2.86}}}, "HfO₂": {"is": "amorphous HfO₂ with 6.7 OH per nm²", "note": "This is one patch of 1.2 nm² of one glass, whose sites differ from each other and from other patches'.", "slab's_band_edges_from_the_vacuum_eV": {"r²SCAN+rVV10": {"highest_filled": -5.69, "lowest_empty": -1.4}, "HSE06-D3(BJ)": {"highest_filled": -6.39, "lowest_empty": -1.07}}}}, "precursor_on_the_clean_surfaces": {"nitrided Si": {"cell": "1.18 nm², 88 atoms before the gas, 2×2 k-points and 540 eV", "doubts": ["Some of these results are doubtful; see the notes after them."], "whole_molecule": {"held_by": "2 bonds between its Mo and the face's N and 2 hydrogen bonds between its Cl and the face's H", "shortest_distances_Å": {"its Mo to the face's N": 2.34, "its Cl to the face's H": 2.45}, "its_most_stretched_bond": "Mo–Cl, by 8%", "binding_energy_eV": {"r²SCAN+rVV10": -1.23, "rev-vdW-DF2": -1.08, "optB88-vdW": -1.22, "HSE06-D3(BJ)": -1.35, "ωB97M-V": -1.29, "spread": "0.27 eV (22%)"}, "vibrations": "calculated", "desorption": {"log10_prefactor_per_second_at_400_C": 18.7, "log10_rate_constant_per_second": {"r²SCAN+rVV10": [8.3, 10.7, 12.1], "rev-vdW-DF2": [9.7, 11.7, 13.0], "optB88-vdW": [8.4, 10.7, 12.2], "HSE06-D3(BJ)": [7.2, 9.7, 11.4], "ωB97M-V": [7.7, 10.2, 11.7], "spread": [2.5, 2.0, 1.6]}}}, "fastest_reaction_by_r²SCAN+rVV10_at_400_C": {"equation": "N–H* + MoO₂Cl₂ → N–MoO₂Cl* + HCl", "sort": "exchange of its Cl with the face's N–H", "lengths_at_its_top_Å": {"N–H, parting": 1.4, "Mo–Cl, parting": 2.38, "Mo–N, forming": 2.14}, "barrier_eV": {"r²SCAN+rVV10": 0.54, "rev-vdW-DF2": 0.48, "optB88-vdW": 0.52, "HSE06-D3(BJ)": 0.51, "spread": "0.06 eV (11%)"}, "reaction_energy_with_the_by_product_in_the_gas_eV": {"r²SCAN+rVV10": -0.01, "rev-vdW-DF2": -0.01, "optB88-vdW": -0.09, "HSE06-D3(BJ)": -0.22, "spread": "0.21 eV"}, "desorption_barrier_of_the_by_product_eV": {"r²SCAN+rVV10": 0.9, "rev-vdW-DF2": 0.85, "optB88-vdW": 0.87, "HSE06-D3(BJ)": 0.93, "spread": "0.08 eV (9%)"}, "vibrations": "calculated", "log10_prefactor_per_second_at_400_C": 12.9, "notes_on_the_results": {"doubts": ["At its path's end the HCl has given its proton to another atom, so its desorption energy includes its forming again."]}}, "log10_rate_of_the_fastest_reaction_per_site_per_second": {"r²SCAN+rVV10": [3.5, 2.6, 2.0], "rev-vdW-DF2": [2.8, 2.3, 1.6], "optB88-vdW": [3.7, 2.9, 2.2], "HSE06-D3(BJ)": [4.1, 3.7, 3.0], "spread": [1.3, 1.4, 1.4]}, "other_reactions": [{"equation": "N–H* + MoO₂Cl₂ → N–MoOCl₂(OH)*", "doubts": ["Some of these results are doubtful; see the notes after them."], "r²SCAN+rVV10": {"reaction_energy_eV": -2.01}, "notes_on_the_results": {"doubts": ["At 400 °C its product mostly falls back.", "Its path passes through a minimum at -2.37 eV in r²SCAN+rVV10, and its rate includes the wait there, with another state's vibrations standing in for that minimum's. At 400 °C its product mostly returns to that minimum, so that wait rests on the assumed further step, and would be shorter if that is quicker.", "The total spin changes on its way, and that crossing wasn't calculated.", "Its saddle is very loose, or another motion's."]}}, {"equation": "Si–H* + MoO₂Cl₂ → Si–(MoO₂Cl₂·H)*", "doubts": ["Its top is the highest structure on the lowest way through all that DFT's search calculated, and may be no true saddle."], "r²SCAN+rVV10": {"reaction_energy_eV": -1.35}, "notes_on_the_results": {"doubts": ["At 400 °C its product mostly falls back."]}}, {"equation": "MoO₂Cl₂ → MoOCl₂* + O*", "doubts": ["Its top is the highest structure on the lowest way through all that DFT's search calculated, and may be no true saddle.", "Some of these results are doubtful; see the notes after them."], "r²SCAN+rVV10": {"reaction_energy_eV": -2.43}, "notes_on_the_results": {"doubts": ["Its reaction energy is that of a lower form of the product, to which no way was calculated."]}}], "notes_on_the_results": {"doubts": ["D3's coefficients for Mo switch near these structures, by a step of about 0.11 eV for each such atom, so HSE06-D3(BJ)'s values are less sure."]}}, "HfO₂": {"cell": "1.19 nm², 105 atoms before the gas, 1×1 k-points and 540 eV", "doubts": ["Some of these results are doubtful; see the notes after them."], "whole_molecule": {"held_by": "2 bonds between its Mo and the face's O, 1 bond between its O and the face's Hf, 1 hydrogen bond between its Cl and the face's H and 1 hydrogen bond between its O and the face's H", "shortest_distances_Å": {"its Mo to the face's O": 2.07, "its O to the face's Hf": 2.21, "its Cl to the face's H": 2.14}, "its_most_stretched_bond": "Mo–Cl, by 9%", "bader_charge_of_the_bound_molecule_e": -0.22, "binding_energy_eV": {"r²SCAN+rVV10": -1.92, "rev-vdW-DF2": -1.5, "optB88-vdW": -1.7, "HSE06-D3(BJ)": -1.88, "ωB97M-V": -1.86, "spread": "0.42 eV (22%)"}, "vibrations": "calculated", "desorption": {"log10_prefactor_per_second_at_400_C": 18.1, "log10_rate_constant_per_second": {"r²SCAN+rVV10": [0.8, 4.7, 7.1], "rev-vdW-DF2": [4.8, 7.8, 9.7], "optB88-vdW": [3.0, 6.4, 8.5], "HSE06-D3(BJ)": [1.3, 5.0, 7.4], "ωB97M-V": [1.4, 5.1, 7.5], "spread": [4.0, 3.1, 2.6]}}}, "fastest_reaction_by_r²SCAN+rVV10_at_400_C": {"equation": "O–H* + MoO₂Cl₂ → O–MoO₂Cl* + HCl", "doubts": ["Some of these results are doubtful; see the notes after them."], "sort": "exchange of its Cl with the face's O–H", "lengths_at_its_top_Å": {"O–H, parting": 1.37, "H–Cl, forming": 1.44, "Mo–O, forming": 1.89}, "barrier_eV": {"r²SCAN+rVV10": 0.59, "rev-vdW-DF2": 0.48, "optB88-vdW": 0.54, "HSE06-D3(BJ)": 0.46, "ωB97M-V": 0.71, "spread": "0.25 eV (42%)"}, "reaction_energy_with_the_by_product_in_the_gas_eV": {"r²SCAN+rVV10": -1.02, "rev-vdW-DF2": -0.77, "optB88-vdW": -0.89, "HSE06-D3(BJ)": -1.1, "ωB97M-V": -1.01, "spread": "0.33 eV (32%)"}, "the_same_with_the_product_settled_to_a_lower_form_which_the_rates_do_not_use_eV": {"r²SCAN+rVV10": -1.22, "rev-vdW-DF2": -0.93, "optB88-vdW": -1.05, "HSE06-D3(BJ)": -1.31, "ωB97M-V": -1.21, "spread": "0.38 eV (31%)"}, "desorption_barrier_of_the_by_product_eV": {"r²SCAN+rVV10": 0.36, "rev-vdW-DF2": 0.33, "optB88-vdW": 0.36, "HSE06-D3(BJ)": 0.38, "ωB97M-V": 0.28, "spread": "0.10 eV (28%)"}, "vibrations": "calculated", "log10_prefactor_per_second_at_400_C": 12.4, "notes_on_the_results": {"doubts": ["An approximate top stands in for its transition state, so its rate is rough.", "Its top is a saddle that a separate search of ours found, and wasn't converged again here."]}}, "log10_rate_of_the_fastest_reaction_per_site_per_second": {"r²SCAN+rVV10": [4.2, 4.2, 4.1], "rev-vdW-DF2": [4.2, 4.2, 4.0], "optB88-vdW": [4.2, 4.2, 4.1], "HSE06-D3(BJ)": [4.2, 4.2, 4.1], "ωB97M-V": [4.2, 4.2, 4.1], "spread": [0.0, 0.0, 0.1]}, "other_reactions": [{"equation": "MoO₂Cl₂ → MoO₂Cl* + Cl*", "doubts": ["Some of these results are doubtful; see the notes after them."], "r²SCAN+rVV10": {"reaction_energy_eV": -1.87}, "notes_on_the_results": {"doubts": ["At 400 °C its product mostly falls back.", "One of its bonds parts where no saddle was located, so its saddle is that of another stage.", "Its saddle is very loose, or another motion's."]}}, {"equation": "O–H* + MoO₂Cl₂ → O–MoOCl₂(OH)*", "doubts": ["Some of these results are doubtful; see the notes after them."], "r²SCAN+rVV10": {"reaction_energy_eV": -1.96}, "notes_on_the_results": {"doubts": ["At 400 °C its product mostly falls back.", "Its reaction energy is that of a lower form of the product, to which no way was calculated."]}}], "notes_on_the_results": {"doubts": ["D3's coefficients for Mo switch near these structures, by a step of about 0.09 eV for each such atom, so HSE06-D3(BJ)'s values are less sure."]}}}, "co_reactant_on_what_the_precursor_leaves_at_250_C": {"HfO₂": {"the_fragment": "It's the product of O–H* + MoO₂Cl₂ → O–MoO₂Cl* + HCl. The fragment is taken as given. By r²SCAN+rVV10 at 250 °C and 10 Pa it forms at 10^4.2 s⁻¹ for each site. That first reaction has doubts of its own. An atom that is called the face's may be the fragment's.", "cell": "1.19 nm², 108 atoms before the gas, 1×1 k-points and 540 eV", "doubts": ["Some of these results are doubtful; see the notes after them."], "whole_molecule": {"held_by": "no bond or hydrogen bond, going by distances", "shortest_distances_Å": {"its H to the face's Hf": 3.26}, "bader_charge_of_the_bound_molecule_e": 0.0, "binding_energy_eV": {"r²SCAN+rVV10": -0.11, "rev-vdW-DF2": -0.09, "optB88-vdW": -0.12, "HSE06-D3(BJ)": -0.13, "ωB97M-V": -0.13, "spread": "0.04 eV (36%)"}, "vibrations": "calculated", "desorption": {"log10_prefactor_per_second_at_400_C": 12.9, "log10_rate_constant_per_second": {"r²SCAN+rVV10": [12.9, 12.9, 12.9], "rev-vdW-DF2": ["at once", 13.1, 13.0], "optB88-vdW": [12.8, 12.9, 12.8], "HSE06-D3(BJ)": [12.7, 12.8, 12.8], "ωB97M-V": [12.7, 12.8, 12.8], "spread": [null, 0.3, 0.2]}}}, "fastest_reaction_by_r²SCAN+rVV10_at_400_C": {"equation": "MoO₂Cl* + H₂ → MoHO₂* + HCl", "sort": "transfer of its hydrogen to the fragment's Cl", "lengths_at_its_top_Å": {"H–H, parting": 0.98, "H–Cl, forming": 1.57, "Mo–H, forming": 1.86}, "barrier_eV": {"r²SCAN+rVV10": 1.25, "rev-vdW-DF2": 1.19, "optB88-vdW": 1.25, "HSE06-D3(BJ)": 1.26, "ωB97M-V": 1.45, "spread": "0.26 eV (21%)"}, "top_eV": {"r²SCAN+rVV10": 1.14, "rev-vdW-DF2": 1.1, "optB88-vdW": 1.13, "HSE06-D3(BJ)": 1.13, "ωB97M-V": 1.32, "spread": "0.22 eV (19%)"}, "reaction_energy_with_the_by_product_in_the_gas_eV": {"r²SCAN+rVV10": 1.45, "rev-vdW-DF2": 1.33, "optB88-vdW": 1.4, "HSE06-D3(BJ)": 1.32, "ωB97M-V": 1.21, "spread": "0.24 eV (17%)"}, "desorption_barrier_of_the_by_product_eV": {"r²SCAN+rVV10": 0.41, "rev-vdW-DF2": 0.37, "optB88-vdW": 0.4, "HSE06-D3(BJ)": 0.39, "ωB97M-V": 0.15, "spread": "0.26 eV (63%)"}, "vibrations": "calculated", "log10_prefactor_per_second_at_400_C": 10.5}, "log10_rate_of_the_fastest_reaction_per_site_per_second": {"r²SCAN+rVV10": [-7.9, -5.2, -3.6], "rev-vdW-DF2": [-7.3, -4.9, -3.4], "optB88-vdW": [-7.6, -5.1, -3.5], "HSE06-D3(BJ)": [-7.6, -5.1, -3.5], "ωB97M-V": [-9.5, -6.6, -4.7], "spread": [2.2, 1.7, 1.3]}, "other_reactions": [{"equation": "MoO₂Cl* + H₂ → MoHOCl(OH)*", "r²SCAN+rVV10": {"top_eV": 1.35, "reaction_energy_eV": 0.51}, "notes_on_the_results": {"doubts": ["At 400 °C its product mostly falls back."]}}], "notes_on_the_results": {"doubts": ["D3's coefficients for Mo switch near these structures, by a step of about 0.09 eV for each such atom, so HSE06-D3(BJ)'s values are less sure."]}}}, "comparison": {"about": "These are calculated steps on ideal slabs, and no forecast of whether or where a film grows, even where the methods agree. A rule that we built on such steps called 22 of 50 published cases of selective deposition rightly (44%), where always saying “no selectivity” gets 25. What follows comes from the same states as the rates above. The precursor's uptake is how often an empty site gains it for at least a second. Where the bound molecule stays that long, every collision is assumed to count, less any that a calculated saddle before that state turns back. Otherwise it's the collisions times the chance of its likeliest reaction that leaves its central atom there. It has a range where a product can fall back or carry that atom off, or where the whole molecule, if it ignored its neighbours, would fill most sites but leaves within a second, as the further step that uses that state up takes a second or no time. Where r²SCAN+rVV10 has a by-product leave within that second, its calculated exit is the further step, and gives no range.", "log10_of_the_precursor's_uptake_on_nitrided Si_over_that_on_HfO₂": {"r²SCAN+rVV10": [-0.7, -1.6, -2.1], "rev-vdW-DF2": [-1.4, -1.9, -2.4], "optB88-vdW": [-0.5, -1.2, -1.9], "HSE06-D3(BJ)": [-0.1, -0.4, -1.1], "spread": [1.3, 1.5, 1.3]}, "at_400_C": "By r²SCAN+rVV10, on nitrided Si the precursor is taken up by reacting (N–H* + MoO₂Cl₂ → N–MoO₂Cl* + HCl), at about 10^3 s⁻¹. On HfO₂ the precursor is taken up by reacting (O–H* + MoO₂Cl₂ → O–MoO₂Cl* + HCl), at very roughly 10^4 s⁻¹. On HfO₂ the top is approximate, so the rate is rough. Its calculated uptake is at least tenfold faster on HfO₂ by r²SCAN+rVV10, rev-vdW-DF2 and optB88-vdW, but within tenfold on the two by HSE06-D3(BJ). It's over 1 s⁻¹ on both by all 4 methods."}}